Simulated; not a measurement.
{"material": "amorphous C₃₅H₃₄Si₃₁ at 2.326 g/cm³", "nominal_atomic_percent": {"C": 35.0, "H": 34.0, "Si": 31.0}, "how_its_cells_were_made": "Learned potentials (NEPs) cooled 6 melts of about 129 atoms (starting temperature 3500 to 4000 K) at 8.5 to 33 K/ps, at the stated density. Of several coolings of each, the amorphous one of lowest energy was annealed by the learned potential PET-MAD. The amorphous ones were 5 from the NEP fitted to PBEsol. VASP, in r²SCAN+rVV10 without spin, then relaxed each glass's atoms at 0 K. Springs hindered gas molecules from forming while it was hot. The density is an input. So fast a quench leaves far more dangling bonds than a real film has, and the composition may really crystallise or unmix.", "remarks": ["Some of these results are doubtful; see the notes after them."], "cell": "Number 5 of 5. One cell's values scatter about the glass's.", "atoms_in_the_cell": {"C": 45, "H": 44, "Si": 40}, "structure": {"method": "A learned potential's quench, last relaxed in r²SCAN+rVV10 by our DFT code.", "cubic_cell_side_angstrom": 10.684, "positions_angstrom": {"C": [[4.08, 0.56, 8.97], [0.29, 2.52, 4.53], [1.11, 7.61, 5.83], [6.52, 6.44, 9.52], [4.22, 7.47, 0.55], [6.29, 9.52, 10.3], [0.19, 9.2, 0.42], [10.36, 10.26, 6.78], [0.6, 1.23, 1.61], [2.83, 2.1, 6.83], [8.33, 5.03, 7.13], [8.52, 10.31, 1.83], [8.2, 9.95, 4.7], [6.32, 1.5, 0.49], [0.49, 7.12, 7.16], [10.11, 5.88, 9.45], [9.39, 7.62, 2.89], [7.01, 5.37, 2.01], [3.79, 0.88, 1.08], [3.86, 3.12, 7.38], [5.87, 0.51, 3.33], [6.5, 8.36, 2.52], [8.96, 0.77, 9.91], [6.88, 1.61, 8.43], [10.01, 4.53, 1.69], [4.87, 4.07, 10.64], [0.77, 4.17, 7.24], [4.87, 3.23, 2.68], [6.13, 3.84, 4.94], [5.47, 8.65, 5.28], [1.7, 9.41, 0.74], [2.65, 7.24, 5.62], [2.98, 4.26, 4.87], [2.72, 9.96, 6.16], [7.44, 9.35, 7.63], [4.66, 6.34, 3.59], [7.99, 3.85, 10.61], [5.24, 0.59, 6.36], [7.82, 2.45, 2.84], [3.53, 9.11, 3.16], [2.94, 1.28, 3.9], [4.48, 8.44, 8.09], [5.18, 5.88, 6.63], [7.47, 6.46, 4.7], [0.54, 10.03, 3.83]], "H": [[10.34, 2.07, 5.3], [2.21, 3.43, 2.4], [8.25, 0.36, 4.72], [7.52, 6.88, 9.61], [0.44, 6.21, 9.7], [1.62, 0.94, 9.89], [10.15, 5.5, 2.14], [0.49, 2.26, 1.27], [8.26, 7.96, 0.46], [1.97, 6.17, 3.17], [4.21, 6.38, 0.43], [4.01, 4.66, 0.29], [2.3, 1.6, 7.64], [9.44, 6.71, 9.67], [0.01, 7.94, 7.71], [2.02, 2.52, 6.25], [8.85, 4.08, 4.6], [0.57, 7.17, 4.99], [9.87, 7.11, 3.74], [2.15, 7.38, 9.43], [0.13, 3.89, 2.06], [7.52, 8.35, 8.06], [2.42, 5.08, 9.45], [10.59, 3.27, 10.01], [1.35, 6.84, 7.8], [10.29, 0.66, 6.65], [10.65, 10.08, 7.82], [2.05, 2.87, 9.24], [8.12, 7.12, 5.28], [7.53, 1.78, 7.56], [6.11, 0.89, 5.78], [4.74, 3.91, 9.57], [8.41, 4.03, 7.59], [6.21, 4.08, 8.27], [3.3, 1.23, 9.31], [9.6, 1.06, 9.07], [10.27, 3.03, 3.87], [1.27, 6.9, 0.86], [0.29, 3.22, 7.5], [1.93, 9.56, 8.73], [0.43, 5.17, 4.72], [0.01, 8.85, 10.08], [9.17, 7.97, 6.2], [8.62, 2.2, 3.54]], "Si": [[1.05, 1.12, 3.49], [9.89, 0.14, 0.73], [2.39, 4.05, 8.37], [7.39, 9.02, 1.05], [5.62, 4.82, 3.18], [4.55, 4.21, 6.0], [1.15, 4.04, 5.38], [8.24, 3.94, 1.83], [6.48, 9.57, 4.01], [9.77, 4.41, 10.49], [0.98, 9.52, 5.66], [7.77, 4.74, 5.35], [3.61, 8.74, 5.05], [4.71, 7.8, 2.38], [4.07, 0.26, 2.83], [5.36, 7.97, 9.71], [5.68, 9.44, 6.91], [3.21, 3.08, 3.45], [4.87, 2.52, 1.01], [7.45, 10.52, 9.06], [5.1, 1.67, 7.87], [5.72, 6.84, 5.13], [5.08, 0.25, 10.53], [7.63, 6.9, 2.91], [3.66, 6.8, 7.32], [0.14, 7.79, 1.72], [2.97, 6.0, 4.27], [10.18, 5.57, 7.59], [1.74, 9.06, 2.67], [3.23, 9.8, 8.05], [9.38, 9.52, 3.35], [7.61, 2.16, 10.03], [6.57, 5.46, 7.88], [2.03, 0.55, 0.59], [2.5, 7.9, 0.1], [3.48, 0.84, 5.65], [8.77, 9.38, 6.36], [6.53, 5.04, 0.14], [7.2, 0.93, 2.01], [6.16, 2.39, 3.75]]}}, "density": {"method": "It's an input.", "g_per_cm3": 2.33}, "pressure": {"method": "The static pressure at that density, in r²SCAN+rVV10 by our DFT code.", "known_error": "It was within 1.5 GPa of VASP's in 19 films. It depends on the quench, and isn't a prediction of a deposited film's stress.", "gpa": 1.2}, "thermal_conductivity": {"method": "Calculated by the harmonic theory of Allen and Feldman, in r²SCAN+rVV10 without spin, by our plane-wave PAW DFT code. That relaxed the cell's atoms again at its volume, to 0.003 eV/Å, and found its force constants by perturbation theory, at 500 eV and the k-point (¼, ¼, ¼). They were interpolated to 4×4×4 wavevectors, with the long-ranged forces of the Born charges. A mode's diffusivity sums its couplings to the others by the heat flux, and we gave that sum's delta function a Gaussian's standard deviation of 1.9 meV, which is four spacings of the lower half of the modes. The modes have Bose–Einstein statistics, and the structure is frozen at every temperature. Anharmonicity, the long free paths of sound waves, any electrons' heat and a film's interfaces are left out.", "known_error": "It failed its check, and can read far too low. For 17 films of silicon nitride, silicon and carbon at room temperature, it gave a median 0.7 of the measured value, and 0.4 to 1.0 for eight in ten. It told them apart no better than one constant does. Hydrogenated silicon came out at a third of the measured value, and a bulk diamond-like carbon at under a tenth. Three carbon films read 0.8 to 1.5 at room temperature, and 0.4 to 0.9 at 100 K.", "cautions": ["Some of these results are doubtful; see the notes after them."], "at_300_k_w_per_m_k": 0.955, "along_x_y_and_z_at_300_k_w_per_m_k": [0.987, 0.957, 0.92], "by_temperature_w_per_m_k": {"100 K": 0.377, "150 K": 0.592, "200 K": 0.751, "250 K": 0.868, "300 K": 0.955, "400 K": 1.07, "500 K": 1.14, "600 K": 1.18}, "notes_on_the_results": {"cautions": ["In this cell, halving or doubling the Gaussian changes the value at 100 K by 17%."]}}, "dielectric_response": {"method": "Perturbation theory in r²SCAN+rVV10 by our DFT code, on a shifted 2×2×2 mesh, with the ions' part from the harmonic modes at Γ. One soft mode can dominate that part in a cell.", "known_error": "These weren't checked against measurements, and defect levels in a quenched cell's gap can inflate them. In 16 cells the electronic constant was a median 7% above that of a method in VASP, and the static one 11%.", "electronic_dielectric_constant": 5.79, "static_dielectric_constant": 9.01, "mean_born_charges_e": {"C": -2.02, "H": -0.15, "Si": 2.44}}, "notes_on_the_results": {"remarks": ["1 of the 6 melts ended with crystallites or stacked layers, and is left out."]}, "run_times": ["r²SCAN+rVV10 relaxation, perturbation theory with a field and Allen–Feldman sums in our DFT code (129 atoms): 854 s on 16 vCPUs (AMD EPYC)."]}